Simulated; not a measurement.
{"material": "amorphous Hf₀.₉Al₀.₁O₁.₁₉N₀.₅₁ on Ga₂AsP", "family": "amorphous insulators on silicon, germanium and other cubic channels", "design": {"channel": "Ga2AsP", "host": "Hf", "guest": "Al", "share": 0.1, "nitrogen": 0.3}, "what": "one periodic stack of amorphous Hf₀.₉Al₀.₁O₁.₁₉N₀.₅₁ and Ga₂AsP(001), with two interfaces", "formula": "Al5Ga48Hf42As20N27O63P20", "method": "A stack is periodic, with two abrupt interfaces on Ga₂AsP(001), and has no native oxide, interlayer, hydrogen or fixed charge. Both of the channel's faces end in Ga. The insulator has just enough extra anions to take the electrons of the faces' cut bonds. The channel is an unstrained, ordered cell of eight atoms, and not a random alloy. The insulator was melted and quenched between the faces by the learned potential PET-MAD, with every mass set to 25 u, under restraints that keep the channel whole, its back bonds free of anions, the anions apart and the film unpolarised. Then r²SCAN relaxed it for up to about eight steps at one k-point, with the channel's inner planes held, and lined up the two sides by the potentials at their atoms. The insulator's edges are medians over 6 cells of the glass alone, which PET-MAD quenched and r²SCAN relaxed. They are from PBE0 with 1/ε∞ of exact exchange, in one snapshot of PET-MAD's zero-point and 300 K vibrations. The channel's edges are HSE06's at r²SCAN's lattice, with the valence edge raised as spin–orbit coupling raises r²SCAN's. The code is our DFT code, but for the channel's lattice and spin–orbit shift and the glass's ε∞, which are VASP's.", "check_against_measurements": {"summary": "This method failed its check, against internal photoemission from one group on 12 channels and photoemission from seven groups on silicon. Between channels, a change in the insulator's conduction edge over the channel's valence edge was 0.68 eV off (root mean square), where 0.5 was allowed and predicting no change gives 0.70. A change of insulator was 0.69 eV off for electrons, against 0.64, and 0.87 for holes, against 0.92. Without silica, both were about twice as far off as predicting no change. Against internal photoemission, the conduction edges of insulators other than silica lay 0.5 eV too low on silicon, on average, and 0.5 eV too high on germanium. Barriers for holes were 0.7 eV too high on average, and Al₂O₃'s and HfO₂'s on silicon 0.9 to 2.3 eV too high. Nine of the alloy channels weren't compared, SiGe among them. The channel's gap, which the barrier for electrons subtracts, is unchecked, as are the density, the permittivity and the bonds.", "properties": {}}, "caveats": ["The potential feels no long-range field, and it sets where the ions near the interface end up, and so the interface's dipole. Melting eight pairs again in r²SCAN moved their mean barriers by up to 0.7 eV, and the standard errors leave that out.", "A stack has a gap if r²SCAN gives it over 0.3 eV at its one k-point. The others are averaged in, and the mean is unsound if they are the majority.", "By our own rule, a cell is partly crystallised if its cations' strongest Bragg peak is over half a perfect crystal's. Glassy ones have 0.15 to 0.4 of it, and some lie between.", "The hybrid's gaps of these glasses can miss those of real films by about 2 eV either way. Silica's is 9.9 eV against a measured 8.9 (Afanas'ev and Stesmans, 2000)."], "this_stack": {"electron_barrier_ev": 1.141, "hole_barrier_ev": 1.424, "r2scan_gap_at_one_k_point_ev": 1.689}, "mean_of_all_stacks": {"electron_barrier_ev": 0.933, "hole_barrier_ev": 1.633, "percent_with_a_gap": 90.0}, "partly_crystallised": false, "strongest_bragg_peak_of_the_cations": 0.232, "mean_atom_of_the_channel_faces": {"bonds_to_insulator_anions": 2.062, "bonds_to_insulator_cations": 0.0, "bonds_along_the_face": 0.0, "share_with_under_four_bonds": 0.062}, "largest_force_left_ev_angstrom": 0.044, "quench_ps": 13.8, "structure_from_learned_potential": {"lattice_angstrom": [[11.115, 0.0, 0.0], [0.0, 11.115, 0.0], [0.0, 0.0, 30.378]], "sites_fractional": [["Ga", 0.9775, 0.9616, 0.4481], ["Ga", 0.2602, 0.2734, 0.4558], ["Ga", 0.0428, 0.545, 0.4577], ["Ga", 0.2695, 0.7765, 0.4679], ["Ga", 0.5043, 0.9849, 0.4604], ["Ga", 0.7171, 0.2041, 0.4663], ["Ga", 0.4791, 0.4798, 0.4463], ["Ga", 0.7671, 0.7828, 0.4568], ["P", 0.1281, 0.3883, 0.4118], ["As", 0.371, 0.1195, 0.4153], ["P", 0.1372, 0.8718, 0.4133], ["As", 0.3674, 0.6354, 0.4109], ["P", 0.6321, 0.3643, 0.4149], ["As", 0.877, 0.1308, 0.416], ["P", 0.6285, 0.8779, 0.4099], ["As", 0.8767, 0.6293, 0.4155], ["Ga", 0.0079, 0.2553, 0.3668], ["Ga", 0.2466, 0.0051, 0.3661], ["Ga", 0.0057, 0.749, 0.3664], ["Ga", 0.2492, 0.506, 0.3642], ["Ga", 0.5027, 0.245, 0.3682], ["Ga", 0.7478, 0.004, 0.3655], ["Ga", 0.5062, 0.7493, 0.3658], ["Ga", 0.7449, 0.4982, 0.3682], ["P", 0.125, 0.125, 0.3202], ["As", 0.375, 0.375, 0.3202], ["P", 0.125, 0.625, 0.3202], ["As", 0.375, 0.875, 0.3202], ["P", 0.625, 0.125, 0.3202], ["As", 0.875, 0.375, 0.3202], ["P", 0.625, 0.625, 0.3202], ["As", 0.875, 0.875, 0.3202], ["Ga", 0.0044, 0.0, 0.2744], ["Ga", 0.2456, 0.25, 0.2744], ["Ga", 0.0044, 0.5, 0.2744], ["Ga", 0.2456, 0.75, 0.2744], ["Ga", 0.5044, 0.0, 0.2744], ["Ga", 0.7456, 0.25, 0.2744], ["Ga", 0.5044, 0.5, 0.2744], ["Ga", 0.7456, 0.75, 0.2744], ["P", 0.125, 0.375, 0.2287], ["As", 0.375, 0.125, 0.2287], ["P", 0.125, 0.875, 0.2287], ["As", 0.375, 0.625, 0.2287], ["P", 0.625, 0.375, 0.2287], ["As", 0.875, 0.125, 0.2287], ["P", 0.625, 0.875, 0.2287], ["As", 0.875, 0.625, 0.2287], ["Ga", 0.0044, 0.25, 0.1829], ["Ga", 0.2456, 0.0, 0.1829], ["Ga", 0.0044, 0.75, 0.1829], ["Ga", 0.2456, 0.5, 0.1829], ["Ga", 0.5044, 0.25, 0.1829], ["Ga", 0.7456, 0.0, 0.1829], ["Ga", 0.5044, 0.75, 0.1829], ["Ga", 0.7456, 0.5, 0.1829], ["P", 0.125, 0.125, 0.1372], ["As", 0.375, 0.375, 0.1372], ["P", 0.125, 0.625, 0.1372], ["As", 0.375, 0.875, 0.1372], ["P", 0.625, 0.125, 0.1372], ["As", 0.875, 0.375, 0.1372], ["P", 0.625, 0.625, 0.1372], ["As", 0.875, 0.875, 0.1372], ["Ga", 0.0094, 0.9955, 0.0879], ["Ga", 0.2491, 0.2449, 0.0914], ["Ga", 0.9972, 0.508, 0.093], ["Ga", 0.245, 0.7498, 0.0907], ["Ga", 0.5062, 0.006, 0.0898], ["Ga", 0.7413, 0.2501, 0.0887], ["Ga", 0.5086, 0.4977, 0.0929], ["Ga", 0.7489, 0.7507, 0.0913], ["P", 0.1248, 0.3836, 0.0515], ["As", 0.375, 0.1248, 0.0399], ["P", 0.1287, 0.8638, 0.04], ["As", 0.384, 0.6242, 0.0492], ["P", 0.6194, 0.3826, 0.0413], ["As", 0.8749, 0.125, 0.0418], ["P", 0.6418, 0.8871, 0.0457], ["As", 0.8703, 0.6248, 0.0439], ["Ga", 0.9876, 0.2847, 0.0082], ["Ga", 0.2818, 0.9592, 0.9955], ["Ga", 0.9917, 0.7386, 0.9921], ["Ga", 0.2441, 0.5024, 0.0064], ["Ga", 0.4608, 0.2967, 0.9985], ["Ga", 0.7812, 0.9769, 0.9928], ["Ga", 0.5225, 0.7553, 0.0077], ["Ga", 0.7447, 0.5062, 0.9932], ["N", 0.3655, 0.6137, 0.7545], ["N", 0.0273, 0.7708, 0.7543], ["Hf", 0.4778, 0.5087, 0.7988], ["N", 0.5824, 0.9599, 0.7955], ["Hf", 0.7973, 0.8539, 0.684], ["Al", 0.3732, 0.6398, 0.613], ["O", 0.5192, 0.7832, 0.8815], ["O", 0.2561, 0.778, 0.9029], ["N", 0.5919, 0.1127, 0.4847], ["O", 0.5182, 0.5901, 0.5868], ["Hf", 0.532, 0.7224, 0.5269], ["Hf", 0.9146, 0.8593, 0.7981], ["Hf", 0.8244, 0.5665, 0.7579], ["O", 0.8357, 0.3748, 0.7249], ["O", 0.6271, 0.6475, 0.9755], ["Hf", 0.6311, 0.3434, 0.8956], ["O", 0.9014, 0.8736, 0.9739], ["Hf", 0.4036, 0.9194, 0.9063], ["Hf", 0.0479, 0.6705, 0.6772], ["Hf", 0.6379, 0.6342, 0.638], ["N", 0.2537, 0.0921, 0.7425], ["Hf", 0.1857, 0.1746, 0.9176], ["O", 0.7474, 0.9766, 0.9324], ["Hf", 0.3307, 0.8606, 0.6646], ["Hf", 0.3319, 0.4854, 0.706], ["Hf", 0.988, 0.1709, 0.8155], ["O", 0.9967, 0.2017, 0.7281], ["Hf", 0.036, 0.9603, 0.616], ["N", 0.7929, 0.9178, 0.8496], ["O", 0.3145, 0.6085, 0.5571], ["O", 0.5201, 0.556, 0.4996], ["N", 0.373, 0.1004, 0.5404], ["Hf", 0.598, 0.953, 0.6206], ["Hf", 0.137, 0.926, 0.7394], ["O", 0.1443, 0.648, 0.4883], ["O", 0.1754, 0.0159, 0.5801], ["O", 0.5299, 0.0456, 0.8977], ["O", 0.2166, 0.2243, 0.6298], ["Hf", 0.1592, 0.4049, 0.6218], ["O", 0.1464, 0.551, 0.7198], ["N", 0.792, 0.2624, 0.6378], ["O", 0.1913, 0.6306, 0.9695], ["O", 0.9904, 0.0965, 0.6561], ["Hf", 0.6473, 0.8073, 0.8306], ["N", 0.2556, 0.0215, 0.9382], ["O", 0.8194, 0.2383, 0.5202], ["Hf", 0.8619, 0.825, 0.9076], ["Hf", 0.8326, 0.157, 0.6886], ["Al", 0.7107, 0.0548, 0.7743], ["O", 0.6702, 0.7352, 0.7038], ["O", 0.978, 0.3425, 0.8567], ["O", 0.7315, 0.4796, 0.9262], ["O", 0.5541, 0.681, 0.7941], ["Hf", 0.3571, 0.4281, 0.9073], ["Hf", 0.8344, 0.8414, 0.5599], ["N", 0.336, 0.9975, 0.8483], ["Hf", 0.1523, 0.9523, 0.8491], ["O", 0.3339, 0.2469, 0.8859], ["Hf", 0.4248, 0.4443, 0.5435], ["N", 0.7821, 0.2314, 0.9066], ["N", 0.7297, 0.0123, 0.6654], ["O", 0.9825, 0.4745, 0.5076], ["Al", 0.5283, 0.1569, 0.5381], ["N", 0.4486, 0.7038, 0.6642], ["O", 0.423, 0.1691, 0.8001], ["O", 0.7754, 0.5511, 0.6082], ["O", 0.8083, 0.135, 0.8141], ["O", 0.9988, 0.7881, 0.5754], ["Hf", 0.1876, 0.6797, 0.7692], ["N", 0.1793, 0.4733, 0.896], ["O", 0.4225, 0.891, 0.7237], ["O", 0.7029, 0.7615, 0.5146], ["N", 0.6304, 0.0761, 0.5762], ["O", 0.0419, 0.3028, 0.5778], ["O", 0.1763, 0.9769, 0.6718], ["O", 0.2622, 0.7792, 0.608], ["N", 0.0832, 0.1113, 0.869], ["O", 0.3682, 0.3854, 0.4809], ["Hf", 0.1188, 0.6566, 0.8996], ["N", 0.8933, 0.0069, 0.5763], ["O", 0.0983, 0.5873, 0.616], ["Hf", 0.9047, 0.3515, 0.9184], ["O", 0.9731, 0.8366, 0.6628], ["O", 0.9758, 0.4929, 0.783], ["O", 0.6634, 0.4731, 0.7788], ["N", 0.6471, 0.4827, 0.6805], ["N", 0.4514, 0.3782, 0.7435], ["O", 0.5137, 0.3162, 0.9407], ["N", 0.8926, 0.5996, 0.6966], ["Al", 0.442, 0.1448, 0.8589], ["O", 0.8822, 0.3976, 0.9834], ["Hf", 0.5024, 0.7329, 0.7302], ["N", 0.4038, 0.8393, 0.9729], ["Hf", 0.9893, 0.3069, 0.5184], ["O", 0.2102, 0.8368, 0.5246], ["O", 0.4131, 0.5927, 0.9338], ["O", 0.5897, 0.2153, 0.8525], ["Hf", 0.1524, 0.1607, 0.6877], ["N", 0.426, 0.8477, 0.4919], ["O", 0.1179, 0.2941, 0.7901], ["Hf", 0.7117, 0.0775, 0.8771], ["O", 0.4959, 0.8321, 0.5767], ["O", 0.8171, 0.9491, 0.7474], ["N", 0.5195, 0.4815, 0.8676], ["O", 0.0137, 0.3922, 0.6626], ["O", 0.2489, 0.8545, 0.7862], ["O", 0.7349, 0.7096, 0.8862], ["N", 0.0449, 0.0002, 0.7937], ["Hf", 0.3421, 0.9273, 0.5586], ["Hf", 0.5901, 0.6234, 0.9108], ["Hf", 0.3962, 0.9942, 0.7825], ["Hf", 0.2281, 0.1853, 0.5625], ["Hf", 0.1226, 0.4412, 0.8336], ["O", 0.1359, 0.6241, 0.8294], ["O", 0.0198, 0.8242, 0.863], ["O", 0.5322, 0.3113, 0.5518], ["Hf", 0.788, 0.1559, 0.5824], ["O", 0.3037, 0.4201, 0.814], ["O", 0.2688, 0.3685, 0.5657], ["O", 0.3201, 0.3803, 0.9732], ["O", 0.2045, 0.769, 0.7029], ["O", 0.792, 0.7164, 0.7939], ["Hf", 0.1481, 0.6889, 0.5556], ["N", 0.2174, 0.3352, 0.7091], ["O", 0.8849, 0.8768, 0.4869], ["O", 0.3166, 0.5009, 0.6396], ["O", 0.6906, 0.1772, 0.7354], ["N", 0.9685, 0.6806, 0.9329], ["O", 0.1463, 0.2212, 0.5004], ["O", 0.0438, 0.2544, 0.9499], ["Al", 0.3205, 0.7092, 0.9527], ["Hf", 0.8229, 0.442, 0.6552], ["Hf", 0.6347, 0.3592, 0.729], ["O", 0.4153, 0.9836, 0.6291], ["Hf", 0.0309, 0.3876, 0.73], ["Hf", 0.3007, 0.2684, 0.768], ["N", 0.7262, 0.8037, 0.6161]]}, "structure_after_r2scan": {"lattice_angstrom": [[11.115, 0.0, 0.0], [0.0, 11.115, 0.0], [0.0, 0.0, 30.378]], "sites_fractional": [["Ga", 0.9762, 0.9615, 0.4495], ["Ga", 0.2549, 0.2703, 0.4556], ["Ga", 0.0389, 0.5416, 0.4572], ["Ga", 0.2631, 0.7733, 0.4683], ["Ga", 0.4993, 0.9818, 0.4611], ["Ga", 0.7107, 0.2024, 0.4658], ["Ga", 0.4751, 0.4762, 0.4468], ["Ga", 0.7642, 0.7818, 0.4565], ["P", 0.1257, 0.3871, 0.4111], ["As", 0.3681, 0.1175, 0.4154], ["P", 0.1342, 0.8713, 0.4133], ["As", 0.3663, 0.6335, 0.4113], ["P", 0.6292, 0.3629, 0.4152], ["As", 0.874, 0.1285, 0.416], ["P", 0.6255, 0.8771, 0.4099], ["As", 0.8741, 0.6285, 0.4153], ["Ga", 0.006, 0.2532, 0.3668], ["Ga", 0.2443, 0.0036, 0.3659], ["Ga", 0.0044, 0.7482, 0.3666], ["Ga", 0.2482, 0.5053, 0.3643], ["Ga", 0.5012, 0.2434, 0.3683], ["Ga", 0.7462, 0.0019, 0.3655], ["Ga", 0.505, 0.7477, 0.3658], ["Ga", 0.7436, 0.4967, 0.3682], ["P", 0.125, 0.125, 0.3202], ["As", 0.375, 0.375, 0.3202], ["P", 0.125, 0.625, 0.3202], ["As", 0.375, 0.875, 0.3202], ["P", 0.625, 0.125, 0.3202], ["As", 0.875, 0.375, 0.3202], ["P", 0.625, 0.625, 0.3202], ["As", 0.875, 0.875, 0.3202], ["Ga", 0.0044, 0.0, 0.2744], ["Ga", 0.2456, 0.25, 0.2744], ["Ga", 0.0044, 0.5, 0.2744], ["Ga", 0.2456, 0.75, 0.2744], ["Ga", 0.5044, 0.0, 0.2744], ["Ga", 0.7456, 0.25, 0.2744], ["Ga", 0.5044, 0.5, 0.2744], ["Ga", 0.7456, 0.75, 0.2744], ["P", 0.125, 0.375, 0.2287], ["As", 0.375, 0.125, 0.2287], ["P", 0.125, 0.875, 0.2287], ["As", 0.375, 0.625, 0.2287], ["P", 0.625, 0.375, 0.2287], ["As", 0.875, 0.125, 0.2287], ["P", 0.625, 0.875, 0.2287], ["As", 0.875, 0.625, 0.2287], ["Ga", 0.0044, 0.25, 0.1829], ["Ga", 0.2456, 0.0, 0.1829], ["Ga", 0.0044, 0.75, 0.1829], ["Ga", 0.2456, 0.5, 0.1829], ["Ga", 0.5044, 0.25, 0.1829], ["Ga", 0.7456, 0.0, 0.1829], ["Ga", 0.5044, 0.75, 0.1829], ["Ga", 0.7456, 0.5, 0.1829], ["P", 0.125, 0.125, 0.1372], ["As", 0.375, 0.375, 0.1372], ["P", 0.125, 0.625, 0.1372], ["As", 0.375, 0.875, 0.1372], ["P", 0.625, 0.125, 0.1372], ["As", 0.875, 0.375, 0.1372], ["P", 0.625, 0.625, 0.1372], ["As", 0.875, 0.875, 0.1372], ["Ga", 0.0094, 0.9944, 0.088], ["Ga", 0.2495, 0.2434, 0.0913], ["Ga", 0.9977, 0.5066, 0.0929], ["Ga", 0.2447, 0.7487, 0.0909], ["Ga", 0.5068, 0.0049, 0.0896], ["Ga", 0.7412, 0.2482, 0.0885], ["Ga", 0.5096, 0.4962, 0.0928], ["Ga", 0.7487, 0.7494, 0.0911], ["P", 0.1236, 0.3802, 0.0517], ["As", 0.373, 0.1203, 0.04], ["P", 0.126, 0.8602, 0.0407], ["As", 0.3811, 0.6202, 0.0497], ["P", 0.6173, 0.3778, 0.0415], ["As", 0.8727, 0.12, 0.042], ["P", 0.6385, 0.8826, 0.0455], ["As", 0.8681, 0.6207, 0.044], ["Ga", 0.9851, 0.2804, 0.0089], ["Ga", 0.2793, 0.9526, 0.9962], ["Ga", 0.9895, 0.7334, 0.9921], ["Ga", 0.2408, 0.4995, 0.006], ["Ga", 0.4567, 0.2923, 0.9984], ["Ga", 0.7787, 0.9704, 0.9924], ["Ga", 0.5182, 0.7486, 0.0075], ["Ga", 0.7423, 0.5001, 0.993], ["N", 0.3588, 0.6045, 0.7545], ["N", 0.0203, 0.7609, 0.754], ["Hf", 0.4717, 0.4995, 0.7985], ["N", 0.5767, 0.9518, 0.7958], ["Hf", 0.791, 0.8451, 0.6831], ["Al", 0.3632, 0.6326, 0.613], ["O", 0.5128, 0.7754, 0.8825], ["O", 0.2475, 0.7725, 0.9026], ["N", 0.5872, 0.11, 0.4852], ["O", 0.5087, 0.586, 0.5865], ["Hf", 0.5268, 0.7192, 0.5269], ["Hf", 0.9063, 0.8501, 0.7978], ["Hf", 0.8163, 0.5568, 0.7579], ["O", 0.829, 0.3662, 0.7233], ["O", 0.6228, 0.6402, 0.9758], ["Hf", 0.6258, 0.3357, 0.895], ["O", 0.8997, 0.8685, 0.9742], ["Hf", 0.3985, 0.9137, 0.9064], ["Hf", 0.0405, 0.6639, 0.6784], ["Hf", 0.629, 0.6279, 0.6377], ["N", 0.2475, 0.0844, 0.7428], ["Hf", 0.1779, 0.1659, 0.9175], ["O", 0.7421, 0.9678, 0.9324], ["Hf", 0.3237, 0.8541, 0.6645], ["Hf", 0.3245, 0.4773, 0.7057], ["Hf", 0.9831, 0.1608, 0.8161], ["O", 0.9916, 0.1929, 0.7279], ["Hf", 0.0303, 0.9538, 0.6158], ["N", 0.7867, 0.9077, 0.8499], ["O", 0.3043, 0.602, 0.5573], ["O", 0.5129, 0.5535, 0.4998], ["N", 0.3672, 0.0965, 0.5407], ["Hf", 0.5932, 0.9519, 0.6208], ["Hf", 0.1287, 0.9195, 0.739], ["O", 0.1402, 0.6452, 0.4873], ["O", 0.1693, 0.0109, 0.5798], ["O", 0.5232, 0.0396, 0.899], ["O", 0.208, 0.2214, 0.6287], ["Hf", 0.1494, 0.4007, 0.6199], ["O", 0.1398, 0.5431, 0.7202], ["N", 0.7869, 0.2562, 0.6373], ["O", 0.1848, 0.6279, 0.9705], ["O", 0.9853, 0.0911, 0.6553], ["Hf", 0.6402, 0.798, 0.8309], ["N", 0.2518, 0.0174, 0.9396], ["O", 0.8136, 0.2364, 0.5191], ["Hf", 0.8551, 0.817, 0.9078], ["Hf", 0.8274, 0.1514, 0.6879], ["Al", 0.7047, 0.0465, 0.7736], ["O", 0.6625, 0.7276, 0.7031], ["O", 0.9747, 0.3344, 0.8585], ["O", 0.7283, 0.4694, 0.9263], ["O", 0.5463, 0.6729, 0.794], ["Hf", 0.3515, 0.4216, 0.9073], ["Hf", 0.8276, 0.8386, 0.5596], ["N", 0.3301, 0.9898, 0.8488], ["Hf", 0.1468, 0.9398, 0.8491], ["O", 0.3269, 0.2391, 0.8867], ["Hf", 0.4165, 0.4405, 0.5433], ["N", 0.7766, 0.2223, 0.9066], ["N", 0.7243, 0.0054, 0.6662], ["O", 0.9788, 0.4728, 0.5076], ["Al", 0.522, 0.1552, 0.5385], ["N", 0.4384, 0.6942, 0.6647], ["O", 0.4164, 0.1608, 0.8008], ["O", 0.7649, 0.5449, 0.6079], ["O", 0.8028, 0.1246, 0.8139], ["O", 0.9916, 0.7856, 0.5752], ["Hf", 0.1815, 0.6724, 0.7692], ["N", 0.1747, 0.4686, 0.8966], ["O", 0.4146, 0.8822, 0.724], ["O", 0.6961, 0.7592, 0.5136], ["N", 0.6251, 0.0753, 0.5767], ["O", 0.0318, 0.2981, 0.5761], ["O", 0.1719, 0.9712, 0.6716], ["O", 0.256, 0.774, 0.608], ["N", 0.0774, 0.0986, 0.8691], ["O", 0.3635, 0.3813, 0.4802], ["Hf", 0.1097, 0.6514, 0.8988], ["N", 0.8856, 0.0025, 0.5769], ["O", 0.0901, 0.5832, 0.6154], ["Hf", 0.8983, 0.3431, 0.9192], ["O", 0.969, 0.8314, 0.6637], ["O", 0.9664, 0.4815, 0.7829], ["O", 0.6563, 0.462, 0.7786], ["N", 0.6408, 0.4766, 0.6805], ["N", 0.4444, 0.3703, 0.7435], ["O", 0.51, 0.3097, 0.9407], ["N", 0.8858, 0.5924, 0.6969], ["Al", 0.4348, 0.1373, 0.8597], ["O", 0.8786, 0.3912, 0.9846], ["Hf", 0.4956, 0.7252, 0.7299], ["N", 0.398, 0.832, 0.9732], ["Hf", 0.9833, 0.3044, 0.5164], ["O", 0.2041, 0.8328, 0.5248], ["O", 0.4067, 0.5864, 0.9346], ["O", 0.5831, 0.2064, 0.853], ["Hf", 0.1475, 0.1555, 0.6869], ["N", 0.4201, 0.8444, 0.4923], ["O", 0.1125, 0.2836, 0.7912], ["Hf", 0.7049, 0.0692, 0.8768], ["O", 0.4919, 0.8288, 0.5767], ["O", 0.8104, 0.9392, 0.7477], ["N", 0.5134, 0.4749, 0.868], ["O", 0.0074, 0.3876, 0.6621], ["O", 0.2406, 0.848, 0.7868], ["O", 0.7286, 0.7005, 0.8865], ["N", 0.0377, 0.9902, 0.7943], ["Hf", 0.3372, 0.9232, 0.5586], ["Hf", 0.5835, 0.616, 0.9111], ["Hf", 0.3891, 0.9869, 0.7829], ["Hf", 0.22, 0.1799, 0.5617], ["Hf", 0.1184, 0.4326, 0.8342], ["O", 0.1267, 0.6152, 0.8291], ["O", 0.0132, 0.8127, 0.8635], ["O", 0.5251, 0.3091, 0.5524], ["Hf", 0.7832, 0.1542, 0.581], ["O", 0.2988, 0.4114, 0.815], ["O", 0.2601, 0.3629, 0.5641], ["O", 0.3171, 0.376, 0.9741], ["O", 0.1976, 0.7633, 0.7036], ["O", 0.7843, 0.7061, 0.7941], ["Hf", 0.1404, 0.6843, 0.5551], ["N", 0.2105, 0.3269, 0.7101], ["O", 0.8813, 0.8746, 0.4866], ["O", 0.3072, 0.493, 0.6391], ["O", 0.6846, 0.1697, 0.7354], ["N", 0.9607, 0.6717, 0.9338], ["O", 0.1393, 0.2158, 0.499], ["O", 0.0382, 0.2459, 0.9507], ["Al", 0.3132, 0.7038, 0.9517], ["Hf", 0.8153, 0.4359, 0.6544], ["Hf", 0.6266, 0.3501, 0.7282], ["O", 0.4108, 0.978, 0.63], ["Hf", 0.0234, 0.379, 0.7297], ["Hf", 0.2936, 0.2594, 0.7685], ["N", 0.7205, 0.7993, 0.6166]]}, "definitions": "The barrier for holes is the channel's valence edge less the insulator's, and that for electrons is the insulator's conduction edge less the channel's. By our own rule, the glass's valence edge passes over one filled level for every 20 anions, which in oxides usually puts it 0.2 to 0.7 eV under the highest, and with nitrogen can put it further. Its conduction edge passes over up to as many empty levels that are spread over fewer than ten atoms.", "run_times": ["r²SCAN and HSE06 on the channel's crystal in our DFT code (8 atoms): 49 s on 16 vCPUs (AMD EPYC).", "melt, quench and vibrations of the glass with PET-MAD, 6 runs (105 atoms): 884 to 3,028 s each on 4 vCPUs (AMD EPYC, Intel Xeon).", "r²SCAN relaxation of the glass in our DFT code, 6 runs (105 atoms): 165 to 512 s each on 16 vCPUs (AMD EPYC, Intel Xeon).", "levels of the glass in our DFT code, once with HSE06 and twice with dielectric-dependent PBE0, 6 runs (105 atoms): 536 to 952 s each on 16 vCPUs (AMD EPYC, Intel Xeon).", "melt and quench of the insulator on the channel with PET-MAD, 10 runs (225 atoms): 1,006 to 1,425 s each on 16 vCPUs (AMD EPYC, Intel Xeon).", "r²SCAN relaxation of the stack in our DFT code, 10 runs (225 atoms): 273 to 801 s each on 16 vCPUs (AMD EPYC, Intel Xeon)."]}